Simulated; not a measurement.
{"formula": "V3Mn4Fe", "space_group": "P4/mmm", "property": "relaxed structure and formation energy", "method": {"name": "r²SCAN", "program": "dft", "known_error": "On magnetic metals in our tests, it missed measured formation enthalpies by 0.08 eV per atom and volumes by 2% on average. Its competing phases and elements may have used any of our builds. Put on one zero, their energies agreed within 0.13 meV per atom in nine of ten, but about one magnetic run in fifty ended in another state."}, "notes": ["A learned potential took the relaxation's first steps, and DFT finished it. No distortion of lower symmetry was looked for, except any that an order of spins or orbitals brings, so the crystal may be unstable against one.", "The hull is built from a list of measured and predicted phases of these elements, in the same method. Most of those were relaxed by a learned potential and then loosely by DFT, which in a few left the potential's cell as it was.", "In our tests the cohesive energies of 22 transition metals missed by 0.4 eV per atom on average, and a compound carries its elements' errors in proportion.", "The states at the Fermi level are averaged over about 0.1 eV.", "A label such as V1 counts that element's sites, in the structure's order.", "The formation energy is relative to bcc V, antiferromagnetic δ-Mn (lower in r²SCAN than its usual form) and ferromagnetic bcc Fe.", "Our list of phases has no other structure of this formula, so none was compared.", "r²SCAN puts the magnetic metals Cr, Fe and Co too low in energy beside many of their compounds, so one that has been made can seem unstable, most of all where that element is among its competing phases. In our tests, the formation energies of CoSb, Co₂P, Zr₂Co, HfCo₂, FeGe, FeSi and Cr₃Si lay about 0.1 to 0.2 eV per atom above measured ones, but those of Pt's alloys with Cr or Fe (CrPt₃, FePt, FePt₃ and Fe₃Pt) lay about as far below.", "r²SCAN can give a metal moments that are too large, or that the real one lacks, and can choose the wrong order.", "r²SCAN's large moments on V made several metals' volumes over 5% too large in our tests."], "structure": {"cell": {"a": 2.984, "c": 11.738}, "sites": [["V", "1a", 0, 0, 0], ["V", "2g", 0, 0, 0.254], ["Mn", "2h", 0.5, 0.5, 0.1255], ["Mn", "2h", 0.5, 0.5, 0.3733], ["Fe", "1b", 0, 0, 0.5]], "relaxed_in": "r²SCAN", "before_relaxation": {"source": "a calculated one from the Alexandria database", "space_group": "P4/mmm", "cell": {"a": 2.875, "c": 11.345}, "sites": [["V", "1a", 0, 0, 0], ["V", "2g", 0, 0, 0.2538], ["Mn", "2h", 0.5, 0.5, 0.1263], ["Mn", "2h", 0.5, 0.5, 0.3764], ["Fe", "1b", 0, 0, 0.5]]}}, "values": {"formation_energy_eV_per_atom": -0.116, "energy_above_hull_meV_per_atom": 60, "cohesive_energy_eV_per_atom": 4.07, "band_gap_eV": 0.0, "states_at_fermi_level_per_eV_per_atom": 0.67, "unenhanced_sommerfeld_coefficient_mJ_per_K2_per_mol_of_atoms": 1.58, "density_g_per_cm3": 6.81, "volume_Å3_per_atom": 13.07, "magnetic_order": "ferrimagnetic", "kind_of_order_is_decided_in_this_method": true, "net_moment_μB_per_formula_unit": 6.86, "dimensions_of_bonding": 3, "is_polar": false, "nearest_neighbours_Å": {"V–Mn": 2.53, "Mn–Fe": 2.58}, "neighbours": {"V1": "8 Mn at 2.57 Å and 6 V at 2.98 Å", "V2": "8 Mn (4 at 2.53 and 4 at 2.59 Å), 1 Fe at 2.89 Å and 5 V at 2.98 Å", "Mn1": "8 V (4 at 2.57 and 4 at 2.59 Å) and 6 Mn (1 at 2.91, 1 at 2.95 and 4 at 2.98 Å)", "Mn2": "4 V at 2.53 Å, 4 Fe at 2.58 Å and 6 Mn (1 at 2.91, 1 at 2.97 and 4 at 2.98 Å)", "Fe": "8 Mn at 2.58 Å, 2 V at 2.89 Å and 4 Fe at 2.98 Å"}, "lowest_mixture_of_other_formulas": [{"formula": "VMn2", "space_group": "I4/mmm", "share_of_atoms": 0.429, "formation_energy_eV_per_atom": -0.161, "structure_is_by_analogy": true}, {"formula": "VMn", "space_group": "Pm-3m", "share_of_atoms": 0.429, "formation_energy_eV_per_atom": -0.224, "structure_is_from": "the Materials Project"}, {"formula": "VFe7", "space_group": "I4/mmm", "share_of_atoms": 0.143, "formation_energy_eV_per_atom": -0.08, "structure_is_from": "our own calculations"}], "energy_above_that_mixture_meV_per_atom": 60}, "run_times": {"relaxation_and_ground_state": ["The learned potential PET-OMat, first guess at the structure, which DFT may not use (8 atoms): 8 s on 4 vCPUs (Intel Xeon).", "r²SCAN single point, 13 runs (8 atoms, spin-polarised): from 29 s (98 k-points) to 6.7 min (486 k-points, light settings) on 4 vCPUs (AMD EPYC), summing to 40 min.", "r²SCAN relaxation, 4 runs (spin-polarised): from 20 s (8 atoms, 864 k-points, 4 steps) to 46 s (16 atoms, 210 k-points, 9 steps) on 16 vCPUs (AMD EPYC), summing to 1.9 min.", "r²SCAN single point, 58 runs (8 atoms): from 7 s (486 k-points, light settings) to 43 s (486 k-points, spin-polarised, light settings) on 4 vCPUs (AMD EPYC), summing to 23 min.", "r²SCAN single point, 8 runs (16 atoms, 256 k-points, spin-polarised, light settings): 15 to 29 s each on 16 vCPUs (AMD EPYC), summing to 2.9 min.", "r²SCAN single point with band energies (8 atoms, 864 k-points, bands at 207 k-points, spin-polarised): 18 s on 16 vCPUs (AMD EPYC).", "Together these used 5.6 vCPU-hours."]}}